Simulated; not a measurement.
{"material": "amorphous SiO₂/largely crystalline HfO₂ with an oxide layer of 75% B and 25% Ga", "family": "dipole layers between amorphous silica and largely crystalline hafnia", "design": {"dopant": "B", "codopant": "Ga", "share": 25}, "added_cations_1e14_per_cm2": {"B": 5.44, "Ga": 1.81}, "method": "Learned potentials made this structure. NEP89 quenched the two films, and PET-MAD relaxed them, and then, with every mass set to 25 u, melted the middle of the stack at 5000 K, held it at 3200 K for 4.5 ps, cooled it to 1400 K in 9 ps and then to 100 K, and relaxed it. r²SCAN at 500 eV (PAW, Γ point, dipole correction) then relaxed it for up to 12 steps, towards 0.12 eV/Å. Atoms tagged 0 stayed where the potentials put them, and those tagged 2 moved as one body. The undoped stacks' and crystalline oxides' values were calculated beforehand in the DFT code, with the same PAW files. A threshold shift is the vacuum step of a blank, which is the same stack with a layer of HfO₂, less this stack's.", "check_against_measurements": "This method missed its check: for six elements, differences between mean shifts were 0.32 V off, where 0.25 was allowed and predicting no change gives 0.44. That supports a large change's direction, and not its size. The other quantities are unchecked. No measured shift was compared for B. No measured shift was compared for Ga.", "limits": "There is no silicon channel, gate metal or fixed charge, and the layer was put at the interface by hand. The potentials have no explicit long-range electrostatics. PET-MAD's energies favour large dipoles more than r²SCAN's do, so it probably exaggerates differences between layers. The slab's free faces can set its gap. The melt's height is fixed by an assumed volume for each oxide, which the added thickness mostly repeats.", "note": "This is one small glass. Its step scatters from glass to glass by 0.6 to 1.2 V, depending on the layer, so only the mean of many is a prediction. A state's shares are as the DFT code divides it among the atoms, and another division would give other shares.", "zero_of_the_shifts": "The blank only adds HfO₂ to HfO₂, which should shift nothing, yet its vacuum step lies 0.26 ± 0.05 V from that of the stack with no layer, for an unknown cause. So the zero of these shifts is unsure by about that much, and those from the blank were mostly more negative than the measured ones.", "threshold_shift_of_all_cells_V": {"mean": 0.026, "standard_error": 0.08, "cells": 128, "mean_from_the_stack_with_no_layer": 0.29}, "r2SCAN": {"vacuum_step_hafnia_less_silica_eV": 2.03, "slab_gap_eV": 1.604, "highest_filled_state_shares": {"O": 0.94, "Si": 0.0, "Hf": 0.03, "B": 0.03, "Ga": 0.01}, "lowest_empty_state_shares": {"O": 0.65, "Si": 0.35, "Hf": 0.0, "B": 0.0, "Ga": 0.0}, "threshold_shift_V": -2.778, "largest_force_left_eV_per_angstrom": 0.208, "dopants": {"B": {"effective_coordination_number": 2.89, "oxygen_bond_angstrom": 1.371, "share_of_its_oxygens_on_Si": 0.29, "share_of_its_oxygens_on_Hf": 0.65}, "Ga": {"effective_coordination_number": 4.51, "oxygen_bond_angstrom": 1.923, "share_of_its_oxygens_on_Si": 0.0, "share_of_its_oxygens_on_Hf": 0.89}}, "Si_O_Si_bridges": 45, "oxygens_on_one_Si": 5, "O_O_bonds": 0}, "structure_from_the_learned_potentials": {"cell_angstrom": [10.5, 10.5, 29.0], "elements": "O Si Si O Si Si O O O O O O O O Si Si O Si O O Si O Si O O O O O O O O O Si Si Si Si O Si O O O O O O O O O Si Si Si O O Si O Si Si Si O O Si O Si O O O O O O O O Si O O O O Hf O Hf Hf O O Hf O O Hf O O O O O O O O O Hf O O O O Hf Hf O Hf Hf Hf O O Hf O Hf O O Hf Hf Hf O Hf O Hf Hf O Hf O O O O O O O O O O O O Hf O O Hf O O Hf Hf O O B Ga O O Ga B B O O O O O B O O O B B O O", "tags": "00111101010010011110101010000111100000111001111110000100010111100000100121211221211121122222111212121221122221222221121211111112212111122221121211111111111111111111", "positions_angstrom": [[3.792, 8.636, 7.879], [7.759, 6.128, 6.146], [8.829, 0.91, 8.976], [2.08, 7.061, 13.918], [10.244, 8.811, 8.937], [1.823, 9.521, 11.086], [2.529, 9.743, 5.95], [4.032, 5.1, 10.037], [0.84, 8.974, 7.753], [9.648, 7.352, 9.195], [9.82, 1.981, 8.282], [0.315, 0.647, 6.262], [0.431, 9.327, 10.281], [5.934, 2.507, 5.856], [5.158, 8.145, 8.62], [5.822, 0.457, 12.105], [8.295, 3.224, 11.898], [3.172, 1.003, 9.352], [4.604, 1.449, 12.504], [5.305, 6.587, 8.238], [0.95, 1.093, 13.282], [7.894, 6.068, 7.757], [3.659, 5.412, 11.578], [7.062, 10.428, 5.81], [6.59, 3.103, 9.869], [6.581, 5.103, 5.698], [7.075, 1.338, 8.008], [5.059, 8.904, 5.573], [7.426, 7.683, 5.737], [5.258, 8.336, 10.185], [5.361, 9.448, 12.462], [6.081, 0.597, 10.48], [7.531, 4.115, 10.797], [0.003, 4.905, 6.285], [1.467, 10.311, 7.035], [2.9, 5.617, 6.079], [6.392, 8.9, 7.878], [5.436, 4.038, 6.163], [3.877, 3.968, 12.293], [4.476, 6.741, 12.096], [8.738, 1.108, 10.528], [0.161, 3.307, 6.132], [8.515, 2.015, 5.959], [6.592, 5.12, 11.574], [0.918, 0.266, 14.644], [1.5, 0.193, 12.101], [2.971, 2.134, 10.542], [8.56, 1.659, 12.094], [6.007, 1.705, 9.322], [7.073, 1.446, 6.39], [10.377, 5.223, 7.884], [4.625, 1.343, 8.587], [3.629, 8.592, 6.243], [8.662, 4.889, 9.917], [6.535, 8.962, 6.239], [9.963, 1.967, 6.662], [4.356, 5.309, 8.503], [2.122, 2.3, 13.262], [9.2, 5.596, 5.564], [3.376, 2.445, 12.135], [3.028, 10.084, 10.138], [5.489, 7.986, 11.746], [9.038, 9.891, 8.55], [1.372, 5.433, 5.611], [4.016, 4.548, 5.492], [2.956, 5.472, 7.705], [5.168, 4.098, 7.779], [2.117, 0.875, 8.109], [9.927, 1.529, 12.919], [3.246, 7.139, 5.672], [9.157, 5.873, 8.737], [7.28, 0.876, 12.715], [4.318, 7.432, 23.508], [2.18, 3.812, 17.653], [0.821, 10.246, 23.463], [6.269, 10.322, 19.345], [4.316, 9.249, 19.822], [0.82, 3.626, 21.973], [4.321, 8.878, 21.986], [1.124, 6.509, 19.847], [6.072, 5.041, 21.491], [2.493, 5.231, 19.268], [6.119, 4.139, 17.562], [5.557, 6.805, 16.812], [4.32, 3.625, 21.975], [0.375, 7.785, 15.989], [5.473, 1.678, 19.198], [6.072, 10.291, 21.501], [0.819, 4.991, 23.448], [7.818, 10.245, 23.462], [7.822, 4.992, 23.448], [2.57, 5.04, 21.492], [7.545, 6.381, 19.03], [0.565, 4.725, 15.565], [2.406, 10.291, 19.302], [7.818, 2.188, 23.504], [8.64, 8.642, 16.043], [7.818, 7.432, 23.506], [4.252, 3.646, 19.754], [6.069, 6.288, 23.078], [7.536, 7.525, 17.282], [4.318, 2.186, 23.506], [0.82, 8.879, 21.988], [0.427, 2.823, 18.259], [5.848, 5.061, 15.677], [2.571, 2.511, 21.691], [9.57, 7.765, 21.696], [7.82, 8.879, 21.987], [9.569, 10.291, 21.506], [6.115, 5.015, 19.337], [6.069, 7.764, 21.695], [2.569, 10.292, 21.504], [9.569, 6.286, 23.078], [9.568, 1.044, 23.087], [2.57, 6.287, 23.078], [0.486, 0.993, 19.021], [9.723, 6.361, 19.555], [0.82, 2.188, 23.503], [9.555, 9.98, 19.273], [6.069, 1.04, 23.085], [0.821, 9.159, 19.93], [1.718, 6.361, 15.752], [9.093, 2.991, 17.237], [3.129, 1.634, 19.044], [1.009, 3.747, 19.911], [2.68, 6.534, 17.512], [9.386, 8.045, 18.44], [9.569, 2.512, 21.692], [4.324, 10.244, 23.46], [10.444, 10.075, 16.691], [4.321, 4.991, 23.448], [3.577, 4.906, 15.424], [7.55, 3.623, 19.766], [8.027, 0.845, 18.829], [4.25, 7.856, 18.102], [9.571, 5.04, 21.49], [6.068, 2.512, 21.692], [7.818, 3.627, 21.974], [2.57, 7.766, 21.696], [4.358, 6.266, 19.428], [2.636, 3.214, 15.83], [2.57, 1.042, 23.086], [7.799, 9.146, 19.998], [0.82, 7.432, 23.507], [5.599, 2.224, 15.946], [9.379, 4.705, 16.483], [4.182, 2.081, 15.983], [7.908, 5.74, 16.18], [7.381, 2.513, 18.06], [0.638, 0.527, 15.98], [2.114, 7.052, 12.598], [6.912, 7.361, 12.168], [6.04, 3.186, 15.068], [6.428, 5.748, 13.878], [2.906, 9.283, 17.704], [10.148, 5.137, 18.113], [4.273, 2.298, 19.287], [2.133, 5.869, 11.844], [6.426, 1.538, 16.753], [2.23, 8.206, 11.839], [9.978, 8.771, 16.213], [6.681, 6.049, 12.627], [1.077, 1.744, 16.443], [6.109, 8.932, 17.898]]}, "structure_after_r2SCAN": {"cell_angstrom": [10.5, 10.5, 29.0], "elements": "O Si Si O Si Si O O O O O O O O Si Si O Si O O Si O Si O O O O O O O O O Si Si Si Si O Si O O O O O O O O O Si Si Si O O Si O Si Si Si O O Si O Si O O O O O O O O Si O O O O Hf O Hf Hf O O Hf O O Hf O O O O O O O O O Hf O O O O Hf Hf O Hf Hf Hf O O Hf O Hf O O Hf Hf Hf O Hf O Hf Hf O Hf O O O O O O O O O O O O Hf O O Hf O O Hf Hf O O B Ga O O Ga B B O O O O O B O O O B B O O", "tags": "00111101010010011110101010000111100000111001111110000100010111100000100121211221211121122222111212121221122221222221121211111112212111122221121211111111111111111111", "positions_angstrom": [[3.792, 8.636, 7.879], [7.759, 6.128, 6.146], [8.818, 0.887, 8.936], [2.078, 7.379, 13.705], [10.23, 8.842, 8.935], [1.806, 9.444, 11.034], [2.529, 9.743, 5.95], [4.05, 5.105, 10.038], [0.84, 8.974, 7.753], [9.664, 7.362, 9.185], [9.82, 1.981, 8.282], [0.315, 0.647, 6.262], [0.373, 9.519, 10.238], [5.934, 2.507, 5.856], [5.158, 8.145, 8.62], [5.879, 0.409, 12.119], [8.423, 3.156, 11.837], [3.176, 0.983, 9.351], [4.644, 1.375, 12.494], [5.305, 6.587, 8.238], [1.056, 0.999, 13.254], [7.894, 6.068, 7.757], [3.752, 5.364, 11.622], [7.062, 10.428, 5.81], [6.622, 3.074, 9.87], [6.581, 5.103, 5.698], [7.075, 1.338, 8.008], [5.059, 8.904, 5.573], [7.426, 7.683, 5.737], [5.173, 8.389, 10.165], [5.47, 9.386, 12.468], [6.078, 0.56, 10.477], [7.597, 4.061, 10.801], [0.003, 4.905, 6.285], [1.467, 10.311, 7.035], [2.9, 5.617, 6.079], [6.392, 8.9, 7.878], [5.436, 4.038, 6.163], [4.033, 3.894, 12.25], [4.554, 6.725, 12.073], [8.699, 1.034, 10.476], [0.161, 3.307, 6.132], [8.515, 2.015, 5.959], [6.678, 5.049, 11.603], [0.956, 0.403, 14.704], [1.683, -0.119, 12.302], [3.011, 2.116, 10.519], [8.635, 1.583, 12.05], [6.004, 1.683, 9.347], [7.073, 1.446, 6.39], [10.377, 5.223, 7.884], [4.625, 1.343, 8.587], [3.629, 8.592, 6.243], [8.687, 4.865, 9.892], [6.535, 8.962, 6.239], [9.963, 1.967, 6.662], [4.356, 5.309, 8.503], [2.146, 2.252, 13.106], [9.2, 5.596, 5.564], [3.45, 2.403, 12.107], [3.002, 10.067, 10.108], [5.547, 7.965, 11.679], [9.017, 9.882, 8.455], [1.372, 5.433, 5.611], [4.016, 4.548, 5.492], [2.956, 5.472, 7.705], [5.168, 4.098, 7.779], [2.117, 0.875, 8.109], [10.06, 1.364, 12.721], [3.246, 7.139, 5.672], [9.157, 5.873, 8.737], [7.34, 0.851, 12.693], [4.507, 7.764, 23.356], [2.335, 4.16, 17.524], [1.009, 10.578, 23.311], [6.442, 10.641, 19.226], [4.486, 9.582, 19.662], [1.009, 3.958, 21.821], [4.509, 9.21, 21.834], [1.291, 6.853, 19.705], [6.261, 5.373, 21.339], [2.664, 5.583, 19.143], [6.257, 4.488, 17.406], [5.69, 7.181, 16.596], [4.508, 3.958, 21.823], [0.571, 8.116, 15.929], [5.64, 2.001, 19.03], [6.261, 10.623, 21.349], [1.008, 5.324, 23.296], [8.006, 10.578, 23.31], [8.011, 5.325, 23.296], [2.759, 5.372, 21.34], [7.699, 6.72, 18.892], [0.702, 5.031, 15.437], [2.591, 10.635, 19.178], [8.006, 2.52, 23.352], [8.82, 8.952, 15.916], [8.006, 7.765, 23.355], [4.435, 3.981, 19.592], [6.258, 6.62, 22.926], [7.689, 7.884, 17.177], [4.506, 2.518, 23.354], [1.009, 9.212, 21.836], [0.573, 3.162, 18.163], [6.065, 5.413, 15.594], [2.759, 2.843, 21.539], [9.759, 8.097, 21.544], [8.008, 9.211, 21.835], [9.757, 10.624, 21.354], [6.281, 5.348, 19.214], [6.258, 8.097, 21.543], [2.758, 10.624, 21.352], [9.758, 6.619, 22.926], [9.757, 1.376, 22.935], [2.758, 6.62, 22.926], [0.647, 1.368, 18.956], [9.894, 6.694, 19.442], [1.008, 2.52, 23.351], [9.745, 10.321, 19.112], [6.258, 1.373, 22.933], [1.003, 9.497, 19.759], [1.866, 6.656, 15.619], [9.24, 3.305, 17.104], [3.289, 1.988, 18.865], [1.191, 4.108, 19.766], [2.845, 6.864, 17.356], [9.568, 8.35, 18.266], [9.757, 2.845, 21.54], [4.512, 10.576, 23.308], [10.561, 10.37, 16.789], [4.509, 5.324, 23.296], [3.599, 5.244, 15.213], [7.721, 3.951, 19.588], [8.178, 1.159, 18.653], [4.403, 8.209, 17.94], [9.759, 5.372, 21.339], [6.256, 2.844, 21.54], [8.007, 3.959, 21.822], [2.759, 8.098, 21.544], [4.539, 6.614, 19.261], [2.74, 3.546, 15.73], [2.758, 1.375, 22.934], [7.987, 9.465, 19.828], [1.008, 7.764, 23.355], [5.723, 2.589, 15.762], [9.526, 5.019, 16.382], [4.307, 2.43, 15.78], [8.065, 6.07, 16.066], [7.525, 2.816, 17.923], [0.746, 0.791, 16.02], [2.101, 7.032, 12.446], [7.027, 7.351, 11.781], [6.154, 3.559, 14.879], [6.708, 6.077, 13.763], [3.067, 9.638, 17.554], [10.293, 5.453, 17.997], [4.443, 2.636, 19.12], [2.228, 5.715, 11.98], [6.564, 1.911, 16.559], [2.091, 7.926, 11.364], [10.139, 9.047, 16.23], [6.866, 6.13, 12.482], [1.209, 2.032, 16.359], [6.269, 9.267, 17.754]]}, "run_times": ["melt and quench of 2 cells with the learned potential PET-MAD, 64 runs (164 atoms): 2,203 to 5,410 s each on 4 vCPUs (AMD EPYC, Intel Xeon).", "r²SCAN relaxation, 128 runs (164 atoms): 99 to 746 s each on 16 vCPUs (AMD EPYC, Intel Xeon).", "HSE06 single point, 4 runs (164 atoms): 382 to 985 s each on 16 vCPUs (AMD EPYC, Intel Xeon)."]}